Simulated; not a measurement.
{"formula": "C7H6BFO2", "space_group": "P-1", "property": "relaxed structure and formation energy", "method": {"name": "r²SCAN+rVV10", "program": "dft", "known_error": "On molecular and organic crystals with hydrogen in our tests, none with a Hubbard U, it put 14 formation energies 0.1 eV per atom below their measured enthalpies, and made volumes 5% too small, on average. Its competing phases and elements may have used any of our builds. Put on one zero, their energies agreed within 0.13 meV per atom in nine of ten, but about one magnetic run in fifty ended in another state."}, "notes": ["The hull is built from a list of measured and predicted phases of these elements, in the same method. Most of those were relaxed by a learned potential and then loosely by DFT, which in a few left the potential's cell as it was.", "The formation energy leaves out zero-point energy, which matters with so much hydrogen.", "The cohesive energy is relative to free atoms, and not to free molecules.", "An organic compound can lie far above the hull and still keep, since its bonds change only over high barriers.", "The groups are judged by their atoms' distances, and leave out bonds to metals.", "A label such as C1 counts that element's sites, in the structure's order.", "The formation energy is relative to graphite, H₂ molecules, α-rhombohedral B, O₂ molecules and F₂ molecules.", "Our list of phases has no other structure of this formula, so none was compared.", "In a crystal of molecules, the gap in r²SCAN+rVV10 was typically 35 to 45% narrower than by G₀W₀ in our tests."], "values": {"formation_energy_eV_per_atom": -0.518, "energy_above_hull_meV_per_atom": 257, "cohesive_energy_eV_per_atom": 5.27, "band_gap_eV": 4.23, "gap_is_direct": false, "least_direct_gap_eV": 4.34, "density_g_per_cm3": 1.59, "volume_Å3_per_atom": 9.33, "magnetic_order": "none", "covalent_groups_of_non_metals_per_formula_unit": {"C7H6BFO2": 1}, "dimensions_of_bonding": 0, "is_polar": false, "nearest_neighbours_Å": {"H–O": 0.98, "C–H": 1.08, "B–O": 1.35, "C–F": 1.35, "C–C": 1.38}, "neighbours": {"C1": "2 H at 1.09 Å (109° apart), 1 O at 1.44 Å and 1 C at 1.50 Å (O–C–C 106°)", "C2, C5 and C6": "1 H at 1.08 Å and 2 C at 1.38 to 1.40 Å (C–C–C 116 to 120°)", "C3": "3 C (1 at 1.39, 1 at 1.40 and 1 at 1.50 Å)", "C4": "2 C at 1.40 Å (119° apart) and 1 B at 1.55 Å", "C7": "1 F at 1.35 Å and 2 C at 1.38 and 1.39 Å", "H1, H2, H3, H4 and H5": "1 C at 1.08 to 1.09 Å", "H6": "1 O at 0.98 Å, facing 1 O at 1.74 Å (O–H···O 179°)", "B": "2 O at 1.35 and 1.40 Å (121° apart) and 1 C at 1.55 Å", "O1": "1 B at 1.40 Å and 1 C at 1.44 Å (B–O–C 111°)", "O2": "1 H at 0.98 Å and 1 B at 1.35 Å", "F": "1 C at 1.35 Å"}, "lowest_mixture_of_other_formulas": [{"formula": "C", "share_of_atoms": 0.353}, {"formula": "CH4", "space_group": "I-43m", "share_of_atoms": 0.294, "formation_energy_eV_per_atom": -0.258, "structure_is_from": "the Materials Project"}, {"formula": "H2BOF3·H2O", "space_group": "P2_1/c", "share_of_atoms": 0.196, "formation_energy_eV_per_atom": -1.934, "structure_is_from": "the Materials Project"}, {"formula": "HBO2", "space_group": "P2_1/c", "share_of_atoms": 0.157, "formation_energy_eV_per_atom": -2.038, "structure_is_from": "the Materials Project"}], "energy_above_that_mixture_meV_per_atom": 257}, "measured": ["Measured at 100 K: a = 3.880 Å, b = 6.308 Å, c = 14.074 Å, α = 98.07°, β = 91.56° and γ = 100.47° (Madura et al., Acta Crystallographica E, 2011; COD 2229041). The relaxed volume is 5.2% smaller. In the measured cell, the relaxed fractional coordinates put every atom but H within 0.10 Å of its measured place, and every H within 0.21 Å. A measured place of H is often rough, above all where it was found with X-rays, which hardly see H and put it too near the atom that it is bonded to.", "Measured: volume 10.27 Å³/atom (298 K, diffraction).", "Measured: volume 9.85 Å³/atom (100 K, diffraction)."], "structure": {"cell": {"a": 3.778, "b": 6.251, "c": 13.835, "alpha": 97.7, "beta": 92.81, "gamma": 100.65}, "sites": [["C", "2i", 0.0126, 0.1666, 0.1084], ["C", "2i", 0.0273, 0.6201, 0.3108], ["C", "2i", 0.0684, 0.7303, 0.7933], ["C", "2i", 0.0737, 0.496, 0.2222], ["C", "2i", 0.1573, 0.481, 0.6181], ["C", "2i", 0.2511, 0.8366, 0.7232], ["C", "2i", 0.2894, 0.7063, 0.6369], ["H", "2i", 0.1352, 0.7956, 0.3256], ["H", "2i", 0.1649, 0.0349, 0.1127], ["H", "2i", 0.2016, 0.3892, 0.5492], ["H", "2i", 0.2319, 0.8988, 0.9399], ["H", "2i", 0.3583, 1.0118, 0.7349], ["H", "2i", 0.4248, 0.2945, 0.9565], ["B", "2i", 0.2711, 0.5405, 0.1296], ["O", "2i", 0.2266, 0.3416, 0.0664], ["O", "2i", 0.4615, 0.7283, 0.1055], ["F", "2i", 0.4646, 0.8043, 0.5668]], "relaxed_in": "r²SCAN+rVV10", "before_relaxation": {"source": "a measured one from the Crystallography Open Database", "space_group": "P-1", "cell": {"a": 3.88, "b": 6.308, "c": 14.074, "alpha": 98.07, "beta": 91.56, "gamma": 100.47}, "sites": [["C", "2i", 0.0248, 0.1711, 0.1103], ["C", "2i", 0.0346, 0.6237, 0.3097], ["C", "2i", 0.0578, 0.7243, 0.7925], ["C", "2i", 0.0825, 0.4983, 0.2223], ["C", "2i", 0.1515, 0.4749, 0.6205], ["C", "2i", 0.2434, 0.8275, 0.7235], ["C", "2i", 0.2832, 0.6964, 0.6387], ["H", "2i", 0.1291, 0.7754, 0.321], ["H", "2i", 0.1562, 0.0526, 0.1164], ["H", "2i", 0.1879, 0.3917, 0.5612], ["H", "2i", 0.1936, 0.8904, 0.9299], ["H", "2i", 0.3376, 0.9793, 0.734], ["H", "2i", 0.439, 0.288, 0.9455], ["B", "2i", 0.2783, 0.5404, 0.1301], ["O", "2i", 0.2364, 0.3438, 0.0682], ["O", "2i", 0.4636, 0.7261, 0.1064], ["F", "2i", 0.4615, 0.7914, 0.5694]]}}, "notes_on_the_results": {"notes": ["DFT reaches this structure both by itself and after a learned potential has taken the relaxation's first steps. No distortion of lower symmetry was looked for, except any that an order of spins or orbitals brings, so the crystal may be unstable against one.", "Its volume ends 5% smaller than in the measured structure from which it began. The calculation leaves out thermal and zero-point expansion.", "The strongest bonds, judged by their lengths, form separate C₇H₆BO₂F groups, and the shortest contact between those is H–O at 1.74 Å. Between atoms other than H it is O–O at 2.72 Å.", "No moments survive from a start with parallel spins.", "The band gap is indirect, from the zone-boundary point k = (0, 0.5, 0) to the zone-boundary point k = (0.5, −0.5, 0.5). The least direct gap lies at the zone-boundary point k = (0.5, −0.5, 0). Here k is in the reciprocal axes of the conventional cell."]}, "run_times": {"relaxation_and_ground_state": ["The learned potential PET-MAD, first guess at the structure, which DFT may not use (34 atoms): 26 s on 4 vCPUs (AMD EPYC).", "r²SCAN+rVV10 single point, 2 runs (34 atoms, spin-polarised): 9 s (32 k-points) and 10 s (30 k-points) on 16 vCPUs.", "r²SCAN+rVV10 relaxation, 5 runs (34 atoms): from 7 s (32 k-points, 2 steps) to 27 s (30 k-points, 13 steps) on 16 vCPUs, summing to 70 s.", "r²SCAN+rVV10 single point with band energies, 3 runs (34 atoms, 32 k-points): from 7 s (bands at 51 k-points) to 11 s (bands at 150 k-points) on 16 vCPUs (AMD EPYC), summing to 25 s.", "Together these used 32 vCPU-minutes."]}}